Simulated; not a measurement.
{"formula": "La3Fe3Ga", "space_group": "Cmcm", "property": "Bader charges", "method": {"name": "r²SCAN, with Bader's analysis of the density", "program": "our DFT code", "known_error": "In our tests on over 100 crystals, our DFT code's and VASP's mean charges of an element differed by 0.01 e in the median, and by about 0.3 e at most, in perchlorates, where our DFT code's match a calculation with all the electrons."}, "notes": ["Sites are numbered by element in the order of the structure's list, and are given only where an element's atoms differ by 0.05 e or more.", "A Bader charge is not an oxidation state: in a salt it's usually smaller, and in an alloy it also counts how the atoms share the space.", "Our own script averages the atoms' charges, and gives any maximum of the density on a bond between two like atoms of a non-metal or metalloid to those atoms.", "Electrons between the atoms, as in an electride, count as an atom's unless the density has a maximum there.", "The remaining notes are on the crystal's structure and ground state.", "r²SCAN puts the magnetic metals Cr, Fe and Co too low in energy beside many of their compounds, so one that has been made can seem unstable, most of all where that element is among its competing phases.", "r²SCAN can give a metal moments that are too large, or that the real one lacks, and can choose the wrong order."], "caution": "The crystal's structure or ground state is in some doubt; see the notes after the results.", "values": {"mean_charges_e": {"La": 1.06, "Fe": -0.75, "Ga": -0.94}, "charges_of_unlike_sites_e": {"Fe1": -1.07, "Fe2": -0.59}, "mean_basin_volumes_Å3": {"La": 25.1, "Fe": 20.6, "Ga": 23.8}}, "structure": {"cell": {"a": 4.396, "b": 10.895, "c": 13.449}, "sites": [["La", "4c", 0, -0.0183, 0.25], ["La", "8f", 0, 0.2672, 0.1068], ["Fe", "4c", 0, 0.6656, 0.25], ["Fe", "8f", 0, 0.4369, 0.5855], ["Ga", "4a", 0, 0, 0]], "relaxed_in": "r²SCAN", "starting_structure": "a guess, made by putting other elements into a known structure and scaling its cell"}, "ground_state": {"method": "r²SCAN", "program": "our DFT code", "energy_above_hull_meV_per_atom": 218, "magnetic_order": "antiferromagnetic"}, "notes_on_the_results": {"notes": ["The remaining notes are on the crystal's structure and ground state.", "In its magnetic order, a distortion strains the crystal by up to 0.4% and shifts atoms by up to 0.02 Å, which is averaged out in the structure that is given."]}, "run_times": {"this_property": ["Our DFT code, r²SCAN single point with Bader charges (28 atoms, 144 k-points, spin-polarised): 7.6 min on 16 vCPUs (AMD EPYC)."]}}